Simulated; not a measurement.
{"formula": "Y3Co4Al4", "space_group": "I-43m", "property": "relaxed structure and formation energy", "method": {"name": "r²SCAN", "program": "dft", "known_error": "On magnetic metals in our tests, it missed measured formation enthalpies by 0.08 eV per atom and volumes by 2% on average. Its competing phases and elements may have used any of our builds. Put on one zero, their energies agreed within 0.13 meV per atom in nine of ten, but about one magnetic run in fifty ended in another state."}, "notes": ["A learned potential took the relaxation's first steps, and DFT finished it. No distortion of lower symmetry was looked for, except any that an order of spins or orbitals brings, so the crystal may be unstable against one.", "The hull is built from a list of measured and predicted phases of these elements, in the same method. Most of those were relaxed by a learned potential and then loosely by DFT, which in a few left the potential's cell as it was.", "In our tests the cohesive energies of 22 transition metals missed by 0.4 eV per atom on average, and a compound carries its elements' errors in proportion.", "The states at the Fermi level are averaged over about 0.1 eV.", "The formation energy is relative to hcp Y (ferromagnetic in r²SCAN, unlike the real metal; the moments lower that metal by about 40 meV per Y atom), ferromagnetic fcc Co (lower in r²SCAN than its usual form) and fcc Al.", "Our list of phases has no other structure of this formula, so none was compared.", "r²SCAN puts the magnetic metals Cr, Fe and Co too low in energy beside many of their compounds, so one that has been made can seem unstable, most of all where that element is among its competing phases. In our tests, the formation energies of CoSb, Co₂P, Zr₂Co, HfCo₂, FeGe, FeSi and Cr₃Si lay about 0.1 to 0.2 eV per atom above measured ones, but those of Pt's alloys with Cr or Fe (CrPt₃, FePt, FePt₃ and Fe₃Pt) lay about as far below."], "caution": "Some of these results are doubtful; see the notes after them.", "structure": {"cell": {"a": 7.281}, "sites": [["Y", "6b", 0, 0.5, 0.5], ["Co", "8c", 0.1203, 0.1203, 0.1203], ["Al", "8c", 0.3028, 0.3028, 0.3028]], "relaxed_in": "r²SCAN", "before_relaxation": {"source": "a calculated one from the Alexandria database", "space_group": "I-43m", "cell": {"a": 7.301}, "sites": [["Y", "6b", 0, 0.5, 0.5], ["Co", "8c", 0.1199, 0.1199, 0.1199], ["Al", "8c", 0.3024, 0.3024, 0.3024]]}}, "values": {"formation_energy_eV_per_atom": -0.346, "energy_above_hull_meV_per_atom": 67, "cohesive_energy_eV_per_atom": 4.49, "band_gap_eV": 0.0, "states_at_fermi_level_per_eV_per_atom": 0.71, "unenhanced_sommerfeld_coefficient_mJ_per_K2_per_mol_of_atoms": 1.66, "density_g_per_cm3": 5.25, "volume_Å3_per_atom": 17.54, "magnetic_order": "antiferromagnetic", "kind_of_order_is_decided_in_this_method": true, "net_moment_μB_per_formula_unit": 0.0, "dimensions_of_bonding": 3, "is_polar": false, "nearest_neighbours_Å": {"Co–Al": 2.3, "Y–Al": 3.0}, "neighbours": {"Y": "8 Al (4 at 3.00 and 4 at 3.43 Å), 4 Co at 3.03 Å and 4 Y at 3.64 Å", "Co": "4 Al (1 at 2.30 and 3 at 2.44 Å), 3 Co at 2.48 Å and 3 Y at 3.03 Å", "Al": "4 Co (1 at 2.30 and 3 at 2.44 Å) and 6 Y (3 at 3.00 and 3 at 3.43 Å)"}, "shortest_distances_of_other_pairs_Å": {"Al–Al": 3.8}, "lowest_mixture_of_other_formulas": [{"formula": "Y7Co6Al7", "space_group": "P4/mbm", "share_of_atoms": 0.74, "formation_energy_eV_per_atom": -0.397, "structure_is_by_analogy": true}, {"formula": "CoAl", "space_group": "Pm-3m", "share_of_atoms": 0.21, "formation_energy_eV_per_atom": -0.537, "structure_is_from": "the Materials Project"}, {"formula": "Y3Co8", "space_group": "Im-3m", "share_of_atoms": 0.051, "formation_energy_eV_per_atom": -0.14, "structure_is_by_analogy": true}], "energy_above_that_mixture_meV_per_atom": 67}, "notes_on_the_results": {"notes": ["DFT often gives a metal weak moments that the real one lacks, so this one's may not be real.", "In its magnetic order, a distortion strains the crystal by up to 0.7% and shifts atoms by up to 0.03 Å, which is averaged out in the structure that is given."]}, "run_times": {"relaxation_and_ground_state": ["The learned potential PET-OMat, first guess at the structure, which DFT may not use (11 atoms): 7 s on 4 vCPUs (Intel Xeon).", "r²SCAN single point, 7 runs: from 7 s (11 atoms, 6×6×6 k-mesh, light settings) to 62 s (11 atoms, 6×6×6 k-mesh, spin-polarised, light settings) on 4 vCPUs (AMD EPYC), summing to 3.1 min.", "r²SCAN single point, 5 runs (spin-polarised): from 19 s (22 atoms, 108 k-points, light settings) to 66 s (22 atoms, 256 k-points) on 16 vCPUs (AMD EPYC), summing to 3.0 min.", "r²SCAN relaxation (11 atoms, 6×6×6 k-mesh, 4 steps): 14 s on 4 vCPUs (AMD EPYC).", "r²SCAN relaxation, 2 runs (spin-polarised): 49 s (11 atoms, 6×6×6 k-mesh, 7 steps) and 78 s (22 atoms, 108 k-points, 6 steps) on 16 vCPUs (AMD EPYC).", "r²SCAN single point (11 atoms, 4×4×4 k-mesh, spin-polarised): 3.6 min on 4 vCPUs (AMD EPYC).", "r²SCAN single point with band energies (22 atoms, 256 k-points, bands at 133 k-points, spin-polarised): 2.1 min on 16 vCPUs (AMD EPYC).", "Together these used 2.4 vCPU-hours."]}}